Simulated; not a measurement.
{"title": "A matched pair for the selective deposition of Mo: Mo(PhEt)₂, with no inhibitor, on O-covered Ru and on SiO₂", "precursor": "Mo(PhEt)₂ [bis(ethylbenzene)molybdenum]", "co-reactant": "H₂ [hydrogen]", "series": ["Selective deposition: Mo(PhEt)₂ [bis(ethylbenzene)molybdenum], with no inhibitor, on two surfaces. The first is each member in turn, and the second is amorphous SiO₂ with 4.1 OH per nm²", "Selective deposition: each precursor, with no inhibitor, on two surfaces. The first is Ru(0001), with a quarter layer of O in hcp hollows (2×2), and the second is amorphous SiO₂ with 4.1 OH per nm²"], "method": "Plane-wave PAW DFT, on periodic slabs. Learned potentials quenched any glass and proposed the poses and paths, and r²SCAN+rVV10 refined the lowest, so it gives the structures, bond lengths and charges. The other functionals' energies are single points on those structures, with hybrids only where the slab has a gap. A lower pose or path may exist, and only a few sorts of first reaction were searched.", "known_errors": "Such calculations failed our test of whether they predict a measured selectivity. A kinetic rule, which we fixed beforehand, turned their energies into a call of growth on one surface, on the other, or with no selectivity. It was right for 22 of 50 published cases (44%), where always saying “no selectivity” is right for 25. Of the 25 selective cases it got 6 and had 3 backwards, and it called 9 of the other 25 selective. Where all the functionals agreed it was right for 19 of 38. On 24 further cases it got 11, as does that same guess. This tests the slabs, the energies and that rule together, and says nothing of any one energy's accuracy. The simpler comparisons of rates that are given here weren't tested themselves, and neither they nor the methods' agreement should be read as a forecast of whether or where a film grows. Each surface is one small, ideal patch, which is taken to stay as it is. A rate is that of the most reactive site that was found, however scarce, so a face with few such sites can seem as reactive as one with many. Steps, grain boundaries, dirt, later reactions, the precursor's decomposition in the gas and the growth of nuclei are left out, so a ratio of first steps' rates isn't a film's selectivity. This method's transition states missed our check against measurements: r²SCAN+rVV10 put 18 of 19, mostly of small molecules on silicon and metals, lower against the gas than experiments do, and was off by 0.38 eV on average (76% of their mean size, or 3.7 decades in a rate at 250 °C), and rev-vdW-DF2 by 0.30 eV (59%). A second check judged r²SCAN+rVV10's mean errors by pass marks that we fixed beforehand. Its measurements are mostly of small molecules, and its desorptions mostly of weakly bound ones, near 200 K. The 55 free-energy barriers to desorption from metals were 22% off, mostly too high, which passes, but is no better than guessing one value for all (rev-vdW-DF2 was 30% off, mostly too low, and misses). Without Au and Ag r²SCAN+rVV10's error is 32%, which would miss. The 31 on bare oxides and graphite were 18% off, which passes (rev-vdW-DF2 was 29% off, and misses). The 20 prefactors of desorption were 1.5 decades off, mostly too high, which only just passes, but is no better than guessing one value for all. The 16 free-energy barriers to a first reaction on metals were 26% off, mostly too low, which misses (rev-vdW-DF2 was 26% off, mostly too low, and misses). The 14 free-energy barriers to a layer's decomposition on metals were 51% off, mostly too high, which misses, and is no better than guessing one value for all (rev-vdW-DF2 was 50% off, and misses). The worst was four times too high, in a perfect layer that left its fragments no free site, and 3 more layers gave no value. The 10 chances that a precursor reacts at a collision were 4.2 decades off, too high in 8, which misses, and is no better than guessing one value for all (rev-vdW-DF2 was 4.0 decades off, too high in 8, and misses). About half of those references are our estimates from the dose that saturates a face, whereas the calculation is for its best site. The 12 chances that H₂ or CH₄ reacts at a collision with a metal were 1.6 decades off, too high in 12, which passes (rev-vdW-DF2 was 1.0 decades off, too high in 10, and passes). The 43 full layers' densities were 27% off, which misses. On metals the outcome was right for 42 of 43 molecules that react on heating, and 18 of 27 that leave whole, which misses. Another 5 of its slowest cases hadn't ended. No rate was checked for a precursor of Mo, Ru or Hf, on a native oxide, or for any precursor on a layer. The SiO₂ slab isn't in its lowest form. The values here count from the slab as it was prepared, unless they say otherwise.", "definitions": "Energies are electronic ones, in eV, with no zero-point term. A binding energy, a top and a reaction energy count from the surface and the molecule apart, and are negative where they lie lower. A reaction's top is its highest saddle, or what stands in for one, and its products may lie higher still. Its barrier is that top above the whole molecule's bound state, as it's given. No barrier was searched between that state and the gas or a path's start, so the desorption barrier is taken as the binding's size. A reaction's values are those of the site where its path was followed, and its product may lie lower at another. A table of the fastest reaction's rates takes each method's own fastest at each temperature. A star marks what is bound to the surface, and ·H a molecule or ligand that has taken up a hydrogen.", "rates": {"about": "Rates are by transition-state theory, from each named method's energies on r²SCAN+rVV10's structures, with a value for each temperature. The spread is the range of the methods' logarithms. rev-vdW-DF2 and optB88-vdW are close kin, so their agreement shows little. Gases are ideal, with their translation, rigid rotation, symmetry number and spin. Calculated vibrations are r²SCAN+rVV10's harmonic ones, of the whole molecule and of the surface's light atoms that it engages. A small imaginary one counts as real, and any under 50 cm⁻¹ is raised to that. Estimated vibrations come from a rule of ours, which turns a gas's rigid motions into soft vibrations and is fitted to calculated ones, so their prefactors are only typical ones. On 919 calculated states, most of them outside that fit, it misses the free energy's thermal part by 12% on average (about 13-fold in a rate at 280 °C), and by far more with bulky ligands, so it's shifted to match a like calculated state where there is one. Where H₂ meets a precursor's fragment, the estimate for a top or an added product is instead the median of the like calculated ones, which misses those by 7% on average. Every site is taken to cover 0.2 nm², to match the calculated one, to ignore its neighbours and to trap each molecule that strikes it while it's empty. Desorption follows from that by detailed balance. “At once” marks a constant over kT/h, about 10¹³ s⁻¹, where this theory fails and no spread is given. A reaction's rate is how fast an unreacted site is converted for good, if that were its only reaction. A product can fall back until its by-product leaves, or until a further step uses it up, which is assumed to take a second. Only the time that a site spends unreacted is counted, so a rate can exceed that step's. An H atom that splits off an arriving molecule on a metal is assumed not to return. The rate includes the wait for a molecule, so it can't exceed the collisions, and methods that all reach that limit may still differ on the barrier. Tunnelling, other conformers and a weakly bound molecule's free gliding are left out, so the spread isn't the whole error. These are single steps on an ideal face, and not rates of growth.", "celsius": [150, 250, 350], "pressures_Pa": {"precursor": 10, "co-reactant": 100}}, "surfaces": {"O-covered Ru": {"is": "Ru(0001), with a quarter layer of O in hcp hollows (2×2)", "work_function_eV": {"r²SCAN+rVV10": 5.29}}, "SiO₂": {"is": "amorphous SiO₂ with 4.1 OH per nm²", "note": "This is one patch of 1.5 nm² of one glass, whose sites differ from each other and from other patches'. It has strained small rings, and hollows about 5 Å deep.", "slab's_band_edges_from_the_vacuum_eV": {"r²SCAN+rVV10": {"highest_filled": -8.15, "lowest_empty": -1.93}, "HSE06-D3(BJ)": {"highest_filled": -9.09, "lowest_empty": -1.75}}}}, "precursor_on_the_clean_surfaces": {"O-covered Ru": {"cell": "1.01 nm², 68 atoms before the gas, 3×3 k-points and 540 eV", "doubts": ["Some of these results are doubtful; see the notes after them."], "whole_molecule": {"held_by": "its charge, as an ion, with no bond or hydrogen bond, going by distances", "shortest_distances_Å": {"its H to the face's Ru": 2.63}, "bader_charge_of_the_bound_molecule_e": 0.52, "binding_energy_eV": {"r²SCAN+rVV10": -2.02, "rev-vdW-DF2": -1.71, "optB88-vdW": -2.02, "spread": "0.31 eV (15%)"}, "vibrations": "calculated", "desorption": {"log10_prefactor_per_second_at_250_C": 18.2, "log10_rate_constant_per_second": {"r²SCAN+rVV10": [-4.7, -0.3, 2.6], "rev-vdW-DF2": [-1.0, 2.7, 5.1], "optB88-vdW": [-4.7, -0.3, 2.6], "spread": [3.7, 3.0, 2.5]}}}, "fastest_reaction_by_r²SCAN+rVV10_at_250_C": {"equation": "Mo(PhEt)₂ → C₁₆H₁₉Mo* + H*, by C–H scission, on the face's metal atoms", "doubts": ["Its top is the highest structure on the lowest way through all that DFT's search calculated, and may be no true saddle.", "Some of these results are doubtful; see the notes after them."], "sort": "scission of one of its C–H bonds on the face's metal atoms", "lengths_at_its_top_Å": {"C–H, parting": 1.56}, "bader_charge_of_the_gas's_atoms_at_its_end_e": 0.37, "barrier_eV": {"r²SCAN+rVV10": 0.32, "rev-vdW-DF2": 0.41, "optB88-vdW": 0.54, "spread": "0.22 eV (69%)"}, "reaction_energy_eV": {"r²SCAN+rVV10": -3.01, "rev-vdW-DF2": -2.59, "optB88-vdW": -2.81, "spread": "0.42 eV (14%)"}, "vibrations": "calculated", "log10_prefactor_per_second_at_250_C": 13.3, "notes_on_the_results": {"doubts": ["An approximate top stands in for its transition state, so its rate is rough.", "Its reaction energy is that of a lower form of the product, to which no way was calculated."]}}, "log10_rate_of_the_fastest_reaction_per_site_per_second": {"r²SCAN+rVV10": [4.2, 4.1, 4.1], "rev-vdW-DF2": [4.2, 4.1, 4.1], "optB88-vdW": [4.2, 4.1, 4.1], "spread": [0.0, 0.0, 0.0]}, "other_reactions": [{"equation": "Mo(PhEt)₂ → C₁₆H₁₉Mo* + H*, by C–H scission, with the H going to the face's O", "doubts": ["Some of these results are doubtful; see the notes after them."], "r²SCAN+rVV10": {"reaction_energy_eV": -2.35}, "notes_on_the_results": {"doubts": ["At 250 °C its product mostly falls back.", "Its saddle is that of one stage of the reaction, and wasn't joined to the reactants and the product, so a higher one may lie on the way.", "Its reaction energy is that of a lower form of the product, to which no way was calculated."]}}, {"equation": "Mo(PhEt)₂ → Mo(PhEt)* + PhEt*", "doubts": ["Its top is the highest structure on the lowest way through all that DFT's search calculated, and may be no true saddle."], "r²SCAN+rVV10": {"reaction_energy_eV": -3.16}}], "notes_on_the_results": {"doubts": ["The bound molecule is an ion, with a Bader charge of +0.5 e and no bond to the face. Its periodic images repel it, so a lone one would bind more strongly.", "The lowest pose, at -2.11 eV in r²SCAN+rVV10, has one of the molecule's own bonds open. It isn't taken as the bound molecule, as a reaction's path opens such a bond on its way. That can be easy, and a molecule that settles in that pose is held more firmly, and may face higher barriers, than is given."]}}, "SiO₂": {"whole_molecule": {"held_by": "no bond or hydrogen bond, going by distances", "shortest_distances_Å": {"its Mo to the face's H": 2.83}, "bader_charge_of_the_bound_molecule_e": 0.12, "binding_energy_eV": {"r²SCAN+rVV10": -1.25, "rev-vdW-DF2": -1.07, "optB88-vdW": -1.46, "HSE06-D3(BJ)": -1.32, "ωB97M-V": -1.36, "spread": "0.39 eV (31%)"}, "vibrations": "calculated", "desorption": {"log10_prefactor_per_second_at_250_C": 18.4, "log10_rate_constant_per_second": {"r²SCAN+rVV10": [5.3, 7.8, 9.5], "rev-vdW-DF2": [7.4, 9.5, 10.9], "optB88-vdW": [2.8, 5.8, 7.8], "HSE06-D3(BJ)": [4.4, 7.1, 8.9], "ωB97M-V": [4.0, 6.8, 8.6], "spread": [4.6, 3.7, 3.1]}}}, "fastest_reaction_by_r²SCAN+rVV10_at_250_C": {"equation": "O–H* + Mo(PhEt)₂ → O–Mo(PhEt)(PhEt·H)*", "doubts": ["Its top is the highest structure on the lowest way through all that DFT's search calculated, and may be no true saddle.", "Some of these results are doubtful; see the notes after them."], "sort": "addition of the face's O–H to its PhEt ligand and its Mo", "lengths_at_its_top_Å": {"O–H, parting": 2.18, "H–C, forming": 1.13, "Mo–O, forming": 3.33}, "bader_charge_of_the_gas's_atoms_at_its_end_e": 0.81, "barrier_eV": {"r²SCAN+rVV10": 1.15, "rev-vdW-DF2": 1.02, "optB88-vdW": 0.96, "HSE06-D3(BJ)": 1.23, "spread": "0.27 eV (23%)"}, "reaction_energy_eV": {"r²SCAN+rVV10": -1.13, "rev-vdW-DF2": -1.01, "optB88-vdW": -1.49, "HSE06-D3(BJ)": -1.05, "spread": "0.48 eV (42%)"}, "vibrations": "calculated", "log10_prefactor_per_second_at_250_C": 12.7, "notes_on_the_results": {"doubts": ["An approximate top stands in for its transition state, so its rate is rough. By r²SCAN+rVV10 at 250 °C its product mostly falls back, so its rate rests on the assumed further step, and would be higher if that is quicker.", "Its reaction energy is that of a lower form of the product, to which no way was calculated."]}}, "log10_rate_of_the_fastest_reaction_per_site_per_second": {"r²SCAN+rVV10": [-3.3, -5.6, -7.2], "rev-vdW-DF2": [-4.7, -6.8, -8.2], "optB88-vdW": [-0.4, -2.2, -4.4], "HSE06-D3(BJ)": [-4.4, -6.4, -7.9], "spread": [4.3, 4.6, 3.8]}, "other_reactions": [{"equation": "Mo(PhEt)₂ → Mo(PhEt)* + PhEt", "doubts": ["Some of these results are doubtful; see the notes after them."], "r²SCAN+rVV10": {"reaction_energy_with_the_by_product_in_the_gas_eV": 1.58}, "notes_on_the_results": {"doubts": ["Its top is a constrained structure, and no saddle."]}}]}}, "co_reactant_on_the_clean_surface": {"O-covered Ru": {"cell": "1.01 nm², 68 atoms before the gas, 3×3 k-points and 540 eV", "whole_molecule": {"held_by": "2 bonds between its H and the face's Ru", "shortest_distances_Å": {"its H to the face's Ru": 1.75}, "its_most_stretched_bond": "H–H, by 18%", "bader_charge_of_the_bound_molecule_e": -0.02, "binding_energy_eV": {"r²SCAN+rVV10": -0.7, "rev-vdW-DF2": -0.54, "optB88-vdW": -0.46, "spread": "0.24 eV (34%)"}, "vibrations": "calculated", "desorption": {"log10_prefactor_per_second_at_250_C": 14.8, "log10_rate_constant_per_second": {"r²SCAN+rVV10": [7.3, 8.7, 9.7], "rev-vdW-DF2": [9.2, 10.3, 11.0], "optB88-vdW": [10.1, 11.0, 11.6], "spread": [2.8, 2.3, 1.9]}}}, "fastest_reaction_by_r²SCAN+rVV10_at_250_C": {"equation": "H₂ → H* + H*, on the face's metal atoms", "doubts": ["Some of these results are doubtful; see the notes after them."], "sort": "scission of its H–H bond on the face's metal atoms", "lengths_at_its_top_Å": {"H–H, parting": 1.23}, "bader_charge_of_the_gas's_atoms_at_its_end_e": -0.46, "barrier_eV": {"r²SCAN+rVV10": 0.09, "rev-vdW-DF2": 0.1, "optB88-vdW": 0.14, "spread": "0.05 eV"}, "top_eV": {"r²SCAN+rVV10": -0.61, "rev-vdW-DF2": -0.44, "optB88-vdW": -0.32, "spread": "0.29 eV (48%)"}, "reaction_energy_eV": {"r²SCAN+rVV10": -0.86, "rev-vdW-DF2": -0.68, "optB88-vdW": -0.55, "spread": "0.31 eV (36%)"}, "vibrations": "calculated", "log10_prefactor_per_second_at_250_C": 12.9, "notes_on_the_results": {"doubts": ["By r²SCAN+rVV10 at 250 °C its H could return within a second, so its rate holds only if that H is carried off.", "Its reaction energy is that of a lower form of the product, to which no way was calculated."]}}, "log10_rate_of_the_fastest_reaction_per_site_per_second": {"r²SCAN+rVV10": [6.3, 6.2, 6.2], "rev-vdW-DF2": [6.3, 6.2, 6.2], "optB88-vdW": [6.2, 6.2, 6.1], "spread": [0.1, 0.0, 0.1]}, "other_reactions": [{"equation": "H₂ → H* + H*, with one H going to the face's O", "doubts": ["Some of these results are doubtful; see the notes after them."], "r²SCAN+rVV10": {"top_eV": 0.56, "reaction_energy_eV": -0.44}, "notes_on_the_results": {"doubts": ["At 250 °C its product mostly falls back.", "Its reaction energy is that of a lower form of the product, to which no way was calculated."]}}]}}, "comparison": {"about": "These are calculated steps on ideal slabs, and no forecast of whether or where a film grows, even where the methods agree. A rule that we built on such steps called 22 of 50 published cases of selective deposition rightly (44%), where always saying “no selectivity” gets 25. What follows comes from the same states as the rates above. The precursor's uptake is how often an empty site gains it for at least a second. Where the bound molecule stays that long, every collision is assumed to count, less any that a calculated saddle before that state turns back. Otherwise it's the collisions times the chance of its likeliest reaction that leaves its central atom there. It has a range where a product can fall back or carry that atom off, or where the whole molecule, if it ignored its neighbours, would fill most sites but leaves within a second, as the further step that uses that state up takes a second or no time. Where r²SCAN+rVV10 has a by-product leave within that second, its calculated exit is the further step, and gives no range.", "log10_of_the_precursor's_uptake_on_O-covered Ru_over_that_on_SiO₂": {"r²SCAN+rVV10": ["5.9 to 7.4", "5.9 to 9.7", "5.9 to 11.3"], "rev-vdW-DF2": ["6.5 to 8.9", "6.4 to 10.9", "6.3 to 12.3"], "optB88-vdW": ["0.0 to 3.2", "2.0 to 6.3", "2.6 to 8.4"], "spread": [6.5, 4.6, 3.9]}, "at_250_C": "By r²SCAN+rVV10, on O-covered Ru the precursor binds by 2.0 eV and stays, and is assumed to be taken up at every collision, which is an upper limit, as any barrier on its way in is left out. On O-covered Ru it has no bond, and is held only as an ion (+0.5 e), so that binding probably weakens as more arrive, and no hybrid checked it. On SiO₂ the precursor is taken up by reacting (O–H* + Mo(PhEt)₂ → O–Mo(PhEt)(PhEt·H)*), at very roughly 10^-6 s⁻¹, or at very roughly 10^-2 s⁻¹ if that product, which can fall back, is used up at once. On SiO₂ the top is approximate, so the rate is rough. On SiO₂ that reaction may have an easier way than the one that is given, so the rate may be too low. Its calculated uptake is at least tenfold faster on O-covered Ru by all 3 methods."}, "run_times": {"about": "Measured hours of all the calculations that this pair draws on, most of which other records share. A card is a GPU.", "programs": ["dft", "dft", "PET-MAD-S 1.6.0", "dft-python", "simple-dftd3 1.7"], "r²SCAN+rVV10": {"core_hours": 2651.24, "card_hours": 1.13}, "rev-vdW-DF2": {"core_hours": 116.25}, "optB88-vdW": {"core_hours": 105.72}, "HSE06-D3(BJ)": {"core_hours": 58.28, "card_hours": 0.09}, "ωB97M-V": {"core_hours": 278.64, "card_hours": 0.13}, "searches, and other runs": {"core_hours": 339.68, "card_hours": 0.23}}}